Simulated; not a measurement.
{"formula": "Sr2PdGe3", "space_group": "Fmmm", "property": "Bader charges", "method": {"name": "r²SCAN, with Bader's analysis of the density", "program": "our DFT code", "known_error": "In our tests on over 100 crystals, our DFT code's and VASP's mean charges of an element differed by 0.01 e in the median, and by about 0.3 e at most, in perchlorates, where our DFT code's match a calculation with all the electrons."}, "notes": ["A Bader charge is not an oxidation state: in a salt it's usually smaller, and in an alloy it also counts how the atoms share the space.", "Our own script averages the atoms' charges, and gives any maximum of the density on a bond between two like atoms of a non-metal or metalloid to those atoms.", "Electrons between the atoms, as in an electride, count as an atom's unless the density has a maximum there."], "structure": {"cell": {"a": 8.596, "b": 9.183, "c": 14.894}, "sites": [["Sr", "8f", 0.25, 0.25, 0.25], ["Sr", "8h", 0, 0.2466, 0], ["Pd", "8i", 0, 0, 0.1671], ["Ge", "8i", 0, 0, 0.3328], ["Ge", "16n", 0.2493, 0, 0.0837]], "relaxed_in": "r²SCAN", "starting_structure": "a calculated one from the Alexandria database"}, "values": {"mean_charges_e": {"Sr": 1.41, "Pd": -0.89, "Ge": -0.64}, "mean_basin_volumes_Å3": {"Sr": 19.7, "Pd": 27.0, "Ge": 26.8}}, "ground_state": {"method": "r²SCAN", "program": "our DFT code", "energy_above_hull_meV_per_atom": 0, "magnetic_order": "none"}, "run_times": {"this_property": ["Our DFT code, r²SCAN single point with Bader charges (12 atoms, 288 k-points): 44 s on 4 vCPUs (AMD EPYC)."]}}